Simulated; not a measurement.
{"property": "formation energy and charge levels of a defect in a 2D semiconductor or insulator", "host": "monolayer WSSe (Janus 2H)", "formula": "WSSe", "defect": "an adatom of Sc on the Se face", "symbol": "Sc_ad", "series": ["Adatoms on the Se face, in monolayer WSSe, with what is put in changing", "Monolayers with Sc as an adatom, with the host changing"], "method": "Plane-wave PAW DFT in our DFT code, on a free-standing monolayer that repeats only in its plane, with no symmetry and no vibrations. r²SCAN+rVV10 made 98 rough relaxations in a cell of 48 sites at one k-point, from different sites, remade bonds, random moves and net spins, and from the lowest neutral shapes among 120 relaxations in a learned potential. The search had no starts from the learned potential PET-MAD. In 3,051 other cases its starts gave a neutral form over 0.1 eV (4% of a typical gap) below the other first starts' in 1.0%, and such a form of another defect in 2.4%. That test covered only neutral states. r²SCAN+rVV10 relaxed the lowest few at each charge in the main cell of 108 sites at Γ, and HSE06, which has no dispersion here, relaxed the lowest few of those, and each charge's shape at the next. r²SCAN+rVV10 also tried HSE06's lowest. rev-vdW-DF2 relaxed only r²SCAN+rVV10's lowest, or failing that HSE06's. Each of these three functionals has its own lattice, which is held. Forces were brought under 0.025 eV/Å. The charges from −2 to +2 were tried. The screened hybrid is a single point on HSE06's structure. It is r²SCAN with a share of exact exchange that follows the sheet's calculated screening, from 7% at short range to 100% at long range. Spin–orbit coupling is only in the values that name it, which are single points with any moment along the normal. Each listed charge's lowest state in the main cell was tested by our DFT code's search for lower electronic states. A charged cell is corrected to a lone defect by our own form of the dielectric-slab correction (after Komsa and others, Phys. Rev. X 4, 031044), with r²SCAN+rVV10's static polarisabilities and the far atoms' potentials.", "lab_check_and_known_error": "This kind missed its lab check for levels, sites and ionisation energies, and passed it for the type of doping. The levels were measured by tunnelling in Mo and W dichalcogenides on substrates, while these sheets are free, and are themselves uncertain by 0.1 to 0.35 eV. With spin–orbit shifts added, HSE06's one-electron levels missed 21 measured depths by 0.30 eV on average (14% of the gap, against a mark of 10%), mostly by being shallower, and ordered 87% of clearly different pairs rightly. Its charge transition levels missed 12 by 0.29 eV (15%), the screened hybrid's by 0.27 (14%), and both ordered only 55% rightly. HSE06 had the measured type of doping in 24 of 26 cases, and the site, shape or spin in 10 of 14, some of them measured on thicker crystals, and two hosts' ionisation energies missed by 3% on average. Before doubtful measurements were set aside those were 25 of 29, 10 of 15 and, for three hosts, 6%. No formation energy was checked against a measurement. In r²SCAN+rVV10, and mostly in Mo and W dichalcogenides, a cell about twice as large moved formation energies and levels by 0.02 eV on average (under 1% of the mean energy or gap), though a shallow carrier's can move by 0.2. In that functional VASP repeated 49 formation energies to 0.02 eV on average (0.7% of their mean size), and 99 levels to under 0.01 eV (0.3% of the gap). In 59 cases from across this kind, a search with three times the starts found an HSE06 state that was over 0.1 eV lower (4% of a typical gap) at 10 of 195 charges, by up to 0.85 eV, though at none in a Mo or W dichalcogenide.", "definitions": "A defect counts as named while its guests stay near their sites and no other atom leaves its own by most of a bond. Other defects of the same atoms, such as swaps, weren't searched in full. Charge transition levels are thermodynamic, between the lowest shapes and spins found at each charge, and include the weakly screened energy of charging a sheet in vacuum. Of the band gaps, only the screened hybrid's and G₀W₀'s have that energy too, so a level just beyond another method's edge (a negative depth) can be inside a free sheet's gap. The screened hybrid's depths can be a few tenths of an eV too large, as its gap is mostly wider than G₀W₀'s and lacks spin–orbit coupling. A substrate or a dielectric would narrow the gap, and make donors and acceptors shallower. A carrier spreads over the cell if its mean weight on the outer half of the atoms is over 60% of that on all. A charge that is only such a carrier isn't counted, and a method that doesn't hold a charge has no value for its levels. A defect that is positive at mid-gap acts as a donor, and one that is negative as an acceptor, while a neutral one may still be a deep trap. There two charges are given where a level lies within 0.1 eV, and a neutral defect's spread carrier counts as given up. The screening length is 2π times the in-plane polarisability. One-electron levels are Kohn–Sham eigenvalues above that method's valence band, aligned by the far atoms with no charge correction. They're among the ten bands on either side of the last filled one, less those that spread over the cell. Without spin or spin–orbit coupling each holds two electrons. HSE06's solid reservoirs have r²SCAN+rVV10's cells, which are scaled to its own minimum unless they hold layers, chains or molecules. In a limit that is rich in one of the host's elements, the monolayer sets the other's, and no further compound is considered. A method in which the monolayer is unstable against its elements has no such limits. Heights count from the bent sheet, and nearest atoms are in Å from the defect's middle, with z along the normal. Moments are Hirshfeld's. A small v is a vacancy.", "notes": ["At the charge -2, HSE06 didn't hold a further electron at the defect, though a run held it with the same atoms as another defect."], "host_values": {"vacuum": "Energies count from the mean of the two faces' vacuum levels. In HSE06 that of the S face, at positive z, lies 0.74 eV above the Se face's.", "lattice_constants_Å": {"HSE06": [3.222], "r²SCAN+rVV10": [3.234], "rev-vdW-DF2": [3.238]}, "bonds_in_HSE06_Å": {"W–S": [2.41], "W–Se": [2.52]}, "band_gap_eV": {"HSE06": 2.24, "screened hybrid": 2.76, "r²SCAN+rVV10": 1.85, "rev-vdW-DF2": 1.74, "r²SCAN+rVV10 with spin–orbit coupling": 1.58, "G₀W₀ from r²SCAN, on HSE06's structure": 2.54}, "valence_band_from_the_vacuum_eV": {"HSE06": -5.82, "screened hybrid": -6.12, "r²SCAN+rVV10": -5.67, "rev-vdW-DF2": -5.64, "r²SCAN+rVV10 with spin–orbit coupling": -5.43}, "static_screening_length_in_r²SCAN+rVV10_Å": 41.2, "formation_energy_eV_per_formula_unit": {"HSE06": -2.31, "r²SCAN+rVV10": -2.05, "rev-vdW-DF2": -1.95}}, "formation_energy_when_neutral_eV": {"from hcp Sc": {"HSE06": 2.88, "r²SCAN+rVV10": 2.68, "rev-vdW-DF2": 2.7}}, "energy_released_as_the_free_neutral_atom_joins_the_sheet_eV": {"HSE06": 0.66, "r²SCAN+rVV10": 1.48, "rev-vdW-DF2": 1.42}, "charge_with_the_Fermi_level_at_mid_gap": {"HSE06": "+1", "screened hybrid": "+1", "r²SCAN+rVV10": "+1 or 0", "rev-vdW-DF2": "+1 or 0"}, "charges_stable_within_the_gap": {"HSE06": [2, 1, 0], "screened hybrid": [2, 1, 0]}, "charge_transition_levels": [{"transition": "(+2/+1)", "from_the_vacuum_eV": {"HSE06": -5.66, "screened hybrid": -5.79, "r²SCAN+rVV10": -5.83, "rev-vdW-DF2": -5.92, "r²SCAN+rVV10 with spin–orbit coupling": -5.82}, "above_the_valence_band_eV": {"HSE06": 0.16, "screened hybrid": 0.32, "r²SCAN+rVV10": -0.16, "rev-vdW-DF2": -0.28, "r²SCAN+rVV10 with spin–orbit coupling": -0.39}, "below_the_conduction_band_eV": {"HSE06": 2.08, "screened hybrid": 2.44, "r²SCAN+rVV10": 2.01, "rev-vdW-DF2": 2.02, "r²SCAN+rVV10 with spin–orbit coupling": 1.97}}, {"transition": "(+1/0)", "from_the_vacuum_eV": {"HSE06": -4.5, "screened hybrid": -4.58, "r²SCAN+rVV10": -4.66, "rev-vdW-DF2": -4.85, "r²SCAN+rVV10 with spin–orbit coupling": -4.66}, "above_the_valence_band_eV": {"HSE06": 1.31, "screened hybrid": 1.53, "r²SCAN+rVV10": 1.01, "rev-vdW-DF2": 0.79, "r²SCAN+rVV10 with spin–orbit coupling": 0.76}, "below_the_conduction_band_eV": {"HSE06": 0.93, "screened hybrid": 1.23, "r²SCAN+rVV10": 0.84, "rev-vdW-DF2": 0.96, "r²SCAN+rVV10 with spin–orbit coupling": 0.82}}, {"transition": "(0/-1)", "from_the_vacuum_eV": {"HSE06": -3.24, "screened hybrid": -3.33, "r²SCAN+rVV10": -3.44, "rev-vdW-DF2": -3.67, "r²SCAN+rVV10 with spin–orbit coupling": -3.48}, "above_the_valence_band_eV": {"HSE06": 2.57, "screened hybrid": 2.79, "r²SCAN+rVV10": 2.22, "rev-vdW-DF2": 1.97, "r²SCAN+rVV10 with spin–orbit coupling": 1.95}, "below_the_conduction_band_eV": {"HSE06": -0.34, "screened hybrid": -0.02, "r²SCAN+rVV10": -0.37, "rev-vdW-DF2": -0.23, "r²SCAN+rVV10 with spin–orbit coupling": -0.37}}], "agreement_of_the_methods": "HSE06, r²SCAN+rVV10 and rev-vdW-DF2 agree on the sign of the formation energy from the elements, and span 0.20 eV, or 7% of the largest. HSE06, screened hybrid, r²SCAN+rVV10 and rev-vdW-DF2 agree on its charge at mid-gap, though a level lies close to there. From the vacuum, the 4 functionals' (+2/+1) levels span 0.26 eV, or 12% of HSE06's gap. From the vacuum, the 4 functionals' (+1/0) levels span 0.35 eV, or 16% of HSE06's gap. From the vacuum, the 4 functionals' (0/-1) levels span 0.43 eV, or 19% of HSE06's gap.", "states": [{"charge": 2, "method": "HSE06", "net_spin_μB": 1, "structure": "One Sc lies 1.77 Å beyond the sheet's outer plane of atoms, in line with a site of W along the normal, with 3 Se at 2.60 and 2.62 (×2) Å and 1 W at 3.42 Å.", "largest_moments_μB": ["Sc 0.87"], "Bader_charges_e": ["Sc +1.48"], "one_electron_levels_in_the_gap_eV": {"HSE06": ["1.47: up, empty, 49% on Sc, 24% on W, 21% on Se, 6% on S", "1.51: up, empty, 51% on Sc, 24% on W, 19% on Se, 6% on S", "1.74: up, empty, 46% on Sc, 28% on W, 20% on Se, 6% on S", "1.84: up, empty, 38% on Sc, 31% on W, 24% on Se, 7% on S", "2.06: up, empty, 55% on Sc, 32% on W, 9% on Se", "2.15: up, empty, 57% on W, 30% on Sc, 7% on S, 7% on Se", "1.68: down, empty, 40% on Sc, 30% on W, 22% on Se, 8% on S", "1.75: down, empty, 39% on Sc, 31% on W, 23% on Se, 8% on S", "1.90: down, empty, 36% on W, 28% on Sc, 27% on Se, 9% on S", "1.96: down, empty, 38% on W, 27% on Sc, 26% on Se, 9% on S", "2.03: down, empty, 42% on W, 25% on Se, 22% on Sc, 11% on S"], "r²SCAN+rVV10 with spin–orbit coupling": ["0.65: empty", "0.84: empty", "0.96 (×2): empty", "1.13: empty", "1.20 (×2): empty", "1.26: empty", "1.35: empty", "1.44: empty"]}, "charge_correction_eV": 3.65, "nearest_atoms": ["Sc 0.00 0.00 -3.42", "Se -1.66 -0.96 -1.65", "Se 1.69 -0.96 -1.66", "Se 0.01 1.95 -1.66", "W 0.01 0.01 0.00"]}, {"charge": 1, "method": "HSE06", "net_spin_μB": 2, "structure": "One Sc lies 1.82 Å beyond the sheet's outer plane of atoms, in line with a site of W along the normal, with 3 Se at 2.64 Å and 1 W at 3.50 Å.", "largest_moments_μB": ["Sc 1.38", "Se 0.07", "Se 0.07", "Se 0.07", "W 0.06", "W 0.05", "W 0.05"], "Bader_charges_e": ["Sc +1.18"], "one_electron_levels_in_the_gap_eV": {"HSE06": ["1.07 (×2): up, filled, 65% on Sc, 17% on W, 14% on Se", "1.87: up, empty, 39% on Sc, 30% on W, 23% on Se, 8% on S", "2.23 (×2): up, empty, 45% on W, 32% on Se, 14% on S, 10% on Sc", "2.14: down, empty, 55% on W, 20% on Se, 13% on Sc, 12% on S"], "r²SCAN+rVV10 with spin–orbit coupling": ["0.75: filled", "0.83: filled", "1.24: empty", "1.46 (×2): empty", "1.53: empty"]}, "charge_correction_eV": 1.0, "nearest_atoms": ["Sc 0.00 0.00 -3.44", "Se 1.64 -0.95 -1.62", "Se -0.01 1.91 -1.63", "Se -1.66 -0.95 -1.63", "W -0.01 0.00 0.06"]}, {"charge": 0, "method": "HSE06", "net_spin_μB": 3, "structure": "One Sc lies 1.91 Å beyond the sheet's outer plane of atoms, in line with a site of W along the normal, with 3 Se at 2.68 Å and 1 W at 3.57 Å.", "largest_moments_μB": ["Sc 1.73", "Se 0.11", "Se 0.11", "Se 0.11", "W 0.10", "W 0.10", "W 0.10"], "Bader_charges_e": ["Sc +0.86"], "one_electron_levels_in_the_gap_eV": {"HSE06": ["1.45 (×2): up, filled, 57% on Sc, 21% on W, 17% on Se, 5% on S", "1.55: up, filled, 53% on Sc, 22% on W, 19% on Se, 6% on S"], "r²SCAN+rVV10 with spin–orbit coupling": ["1.09 (×2): filled", "1.13: filled", "1.56: empty"]}, "nearest_atoms": ["Sc 0.00 0.00 -3.54", "Se 0.00 1.90 -1.66", "Se 1.65 -0.95 -1.66", "Se -1.65 -0.95 -1.66", "W 0.00 0.00 0.03"], "next_states_found": [{"higher_by_eV": {"HSE06": 0.12}, "net_spin_μB": 1, "structure": "One Sc lies 2.03 Å beyond the sheet's outer plane of atoms, in line with a site of W along the normal, with 3 Se at 2.74 and 2.77 (×2) Å and 1 W at 3.66 Å."}]}, {"charge": -1, "method": "HSE06", "net_spin_μB": 4, "structure": "One Sc lies 1.80 Å beyond the sheet's outer plane of atoms, in line with a site of W along the normal, with 3 Se at 2.56, 2.59 and 2.65 Å and 1 W at 3.46 Å.", "largest_moments_μB": ["Sc 1.70", "W 0.37", "W 0.20", "W 0.19", "Se 0.19", "Se 0.16", "W 0.16"], "Bader_charges_e": ["Sc +0.84"], "one_electron_levels_in_the_gap_eV": {"HSE06": ["1.49: up, filled, 54% on Sc, 23% on W, 18% on Se, 5% on S", "1.56: up, filled, 58% on Sc, 19% on W, 17% on Se, 5% on S", "1.72: up, filled, 34% on Sc, 34% on W, 24% on Se, 8% on S", "1.89: up, filled, 43% on W, 29% on Se, 17% on Sc, 11% on S"], "r²SCAN+rVV10 with spin–orbit coupling": ["1.10: filled", "1.22: filled", "1.27: filled", "1.46: filled"]}, "charge_correction_eV": 0.79, "nearest_atoms": ["Sc 0.00 0.00 -3.45", "Se 1.69 -0.92 -1.76", "Se -1.71 -0.90 -1.72", "Se -0.03 1.95 -1.66", "W 0.00 0.01 0.01"], "next_states_found": [{"higher_by_eV": {"HSE06": 0.19}, "net_spin_μB": 0, "structure": "One Sc lies 1.28 Å beyond the sheet's outer plane of atoms, in a hollow, with 3 Se at 2.38 Å and 3 W at 3.43 Å."}]}], "lowest_neutral_shapes_of_the_search": [{"method": "r²SCAN+rVV10, roughly, in the small cell", "above_the_lowest_eV": 0.0, "net_spin_μB": 3, "structure": "One Sc lies 1.90 Å beyond the sheet's outer plane of atoms, in line with a site of W along the normal, with 3 Se at 2.67 Å and 1 W at 3.57 Å."}, {"method": "r²SCAN+rVV10, roughly, in the small cell", "above_the_lowest_eV": 0.42, "net_spin_μB": 3, "structure": "One Sc lies 2.20 Å beyond the sheet's outer plane of atoms, in a hollow, with 3 Se at 2.83, 2.87 and 2.89 Å."}, {"method": "r²SCAN+rVV10, roughly, in the small cell", "above_the_lowest_eV": 0.47, "net_spin_μB": 3, "structure": "One Sc lies 1.64 Å beyond the sheet's outer plane of atoms, in a hollow, with 3 Se at 2.55 Å and 3 W at 3.77 Å."}, {"method": "r²SCAN+rVV10, roughly, in the small cell", "above_the_lowest_eV": 0.54, "net_spin_μB": 1, "structure": "One Sc lies 1.36 Å beyond the sheet's outer plane of atoms, in a hollow, with 3 Se at 2.40 and 2.43 (×2) Å and 3 W at 3.50 (×2) and 3.56 Å."}], "run_times": ["r²SCAN+rVV10 single point in our DFT code (48 atoms): 16 s on 4 vCPUs (AMD EPYC).", "r²SCAN+rVV10 rough relaxations of the search, up to eight in turn, in our DFT code, 20 runs (49 atoms): 124 to 8,650 s each on 4 vCPUs (AMD EPYC 9755).", "relaxations with a learned potential, and not DFT (49 atoms): 8 s on one shared H100.", "r²SCAN+rVV10 single point in our DFT code, 6 runs (108 to 109 atoms): 33 to 303 s each on 16 vCPUs (AMD EPYC, AMD EPYC 9755).", "r²SCAN+rVV10 relaxation in our DFT code, 12 runs (109 atoms): 109 to 455 s each on 16 vCPUs (AMD EPYC 9755, Intel Xeon 6975P-C).", "HSE06 single point in our DFT code (108 atoms): 14 s on one H200.", "HSE06 relaxation in our DFT code, 7 runs (109 atoms): 13 to 31 s each on one H100.", "HSE06 search for a lower electronic state in our DFT code, 5 runs (109 atoms): 39 to 86 s each on one H100.", "r²SCAN+rVV10 search for a lower electronic state in our DFT code, 5 runs (109 atoms): 499 to 1,259 s each on 16 vCPUs (AMD EPYC 9755, Intel Xeon Platinum 8488C).", "screened hybrid single point in our DFT code (108 atoms): 34 s on one H200.", "screened hybrid single point with a search for a lower electronic state in our DFT code, 4 runs (109 atoms): 102 to 188 s each on one H100.", "rev-vdW-DF2 single point in our DFT code (108 atoms): 26 s on 16 vCPUs (AMD EPYC).", "rev-vdW-DF2 relaxation with a search for a lower electronic state in our DFT code, 4 runs (109 atoms): 218 to 889 s each on 16 vCPUs (AMD EPYC 9755, Intel Xeon 6975P-C, Intel Xeon Platinum 8488C).", "r²SCAN+rVV10 spin–orbit single point in our DFT code (108 atoms): 15 s on one H200.", "r²SCAN+rVV10 spin–orbit single point with a search for a lower electronic state in our DFT code, 4 runs (109 atoms): 36 to 92 s each on one H100."]}